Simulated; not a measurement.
{"material": "amorphous Si₅₃Ca₄₇ oxynitride with 37% N", "family": "silicate glasses and oxynitrides", "design": {"base": "Si", "second": "Ca", "second_percent": 47, "third": null, "third_percent": 0, "fourth": null, "fourth_percent": 0, "nitrogen": 37}, "nominal_atomic_percent": {"Ca": 20.51, "N": 20.85, "O": 35.5, "Si": 23.13}, "method": "One cell of this glass, which learned potentials quenched from the melt and DFT then relaxed. One cell's values scatter about the glass's. Springs kept the hot anions from pairing. So fast a quench leaves more disorder than a real glass has, and the composition may really crystallise or unmix. VASP then calculated the cells in r²SCAN+rVV10 at one k-point, without spin. A cell counts as relaxed if no force is over 0.15 eV/Å. A learned potential proposes how the ions follow a strain or a field, and directions in which it slides are pinned. That can leave one cell's modulus a fifth too high. The moduli are Voigt's averages, an upper bound. Neighbours are counted within 1.32 times the cation's usual distance to its three nearest anions, and their means are over the cations. The mean bond length averages each kind of bond's median. The formation energy is from the elements' crystals and molecules, whose runs had their own cutoff and k-meshes, with no correction. The electrons' responses are plain r²SCAN's. The spectrum is of independent electrons on a finer mesh, with the empty bands raised by HSE06's shift. Tauc's line is fitted where α is 30,000 to 200,000 per cm, and no gap is given where it ends well below the cells' lowest transitions. The index is at 633 nm, from ε∞ in a finite field, with that spectrum's dispersion.", "check_against_measurements": {"summary": "Against measurements on dense films and bulk glasses of oxides and oxynitrides, this method's mean error, and its root-mean-square error in a change, were: density 1% low and 5% (45 cases); Young's modulus 18% low and 21% (29 cases); index 1% high and 3% (34 cases); dielectric constant κ 3% low and 37% (76 cases); Tauc gap 13% low and 23% (31 cases, and 1 with no value). Over amorphous materials of all sorts, they were 1% high and 2% for 50 bond lengths, and 1% high and 13% for 53 coordination numbers. No formation energy or thermal conductivity was compared.", "properties": {"density": {"bar": "met", "least_change_taken_as_resolved": "12%"}, "Young's modulus": {"bar": "missed, with an error in a change of 21% (23% among films), against a bar of 11% and 64% for predicting no change", "least_change_taken_as_resolved": "26%"}, "refractive index": {"bar": "missed, with an error in a change of 4.1% among films, against a bar of 3.5% and 19% for predicting no change", "least_change_taken_as_resolved": "7%"}, "dielectric constant κ": {"bar": "missed, with an error in a change of 37% (45% among films), against a bar of 15% and 90% for predicting no change", "least_change_taken_as_resolved": "57%"}, "Tauc gap": {"bar": "missed, with an error in a change of 23%, against a bar of 9% and 39% for predicting no change", "least_change_taken_as_resolved": "26%"}, "mean bond length": {"bar": "missed, with an error in a change of 2.7% among films, against a bar of 2% and 22% for predicting no change", "least_change_taken_as_resolved": "4%"}, "mean coordination number": {"bar": "missed, with an error in a change of 13% (15% among films), against a bar of 10% and 69% for predicting no change", "least_change_taken_as_resolved": "17%"}}}, "atoms_in_the_cell": {"Ca": 19, "N": 20, "O": 35, "Si": 23}, "density_g_per_cm3": 2.935, "youngs_modulus_gpa": 116.458, "mean_coordination": 4.976, "mean_bond_length_angstrom": 2.098, "formation_energy_ev_per_atom": -2.497, "static_dielectric_constant": 10.287, "refractive_index": 1.803, "tauc_gap_ev": 5.097, "bulk_modulus_gpa": 87.804, "shear_modulus_gpa": 45.529, "electronic_dielectric_constant": 3.172, "hse06_gap_between_levels_at_gamma_ev": 4.515, "failures": [], "structure_from_the_learned_potential": {"cubic_cell_side_angstrom": 10.843, "positions_angstrom": {"Ca": [[3.61, 7.003, 10.645], [6.198, 9.508, 10.824], [1.25, 2.091, 4.252], [1.022, 9.425, 10.553], [6.024, 8.795, 3.934], [1.749, 4.922, 5.931], [0.572, 9.725, 6.868], [4.528, 8.452, 7.553], [4.889, 3.703, 0.288], [10.362, 2.224, 7.949], [6.794, 5.726, 4.569], [9.968, 6.694, 9.366], [9.542, 0.012, 3.083], [4.012, 4.192, 8.148], [7.322, 2.149, 9.332], [1.18, 7.973, 4.268], [9.006, 7.681, 1.81], [7.584, 1.179, 5.803], [10.673, 2.795, 0.548]], "N": [[1.928, 9.978, 2.047], [0.783, 4.897, 0.567], [8.977, 4.51, 4.597], [7.837, 5.675, 6.84], [5.086, 1.791, 4.509], [3.866, 10.739, 7.27], [8.358, 5.66, 10.611], [8.154, 3.156, 7.064], [7.301, 3.221, 0.651], [6.257, 4.431, 8.905], [8.411, 8.549, 6.967], [1.211, 3.156, 9.382], [9.456, 3.929, 2.226], [5.079, 6.255, 3.006], [3.889, 1.994, 9.335], [6.634, 7.314, 8.813], [5.627, 6.016, 0.244], [7.627, 0.44, 1.124], [3.1, 2.64, 6.362], [10.736, 6.475, 2.86]], "O": [[3.538, 8.362, 3.422], [4.105, 8.966, 0.762], [2.955, 1.658, 2.545], [2.668, 6.21, 4.444], [7.794, 10.129, 4.661], [1.184, 7.509, 6.658], [10.232, 9.259, 4.863], [7.473, 5.634, 2.252], [4.621, 10.505, 2.849], [1.655, 0.387, 5.638], [9.274, 0.174, 7.405], [0.299, 7.494, 0.447], [5.372, 1.911, 1.793], [7.526, 2.253, 3.234], [9.687, 1.87, 4.429], [6.04, 7.612, 6.09], [1.191, 5.892, 8.843], [0.43, 1.4, 2.225], [3.356, 6.246, 7.432], [5.929, 0.187, 9.165], [10.556, 4.421, 6.897], [3.208, 4.853, 10.128], [2.517, 8.225, 8.931], [9.885, 9.947, 0.912], [6.742, 8.091, 1.765], [8.16, 7.64, 4.285], [5.639, 1.864, 7.222], [5.592, 4.078, 6.174], [0.745, 4.182, 4.055], [8.227, 9.882, 9.675], [9.463, 1.325, 10.071], [10.399, 8.985, 8.758], [1.58, 0.925, 8.164], [2.485, 6.633, 1.837], [1.821, 0.968, 0.044]], "Si": [[8.894, 3.048, 3.643], [4.516, 1.298, 3.061], [7.218, 7.29, 7.214], [3.501, 9.453, 2.168], [2.65, 0.97, 6.771], [6.763, 5.886, 9.808], [6.138, 6.552, 1.735], [3.5, 6.681, 3.193], [8.993, 9.636, 8.222], [6.869, 4.281, 7.348], [1.599, 4.671, 9.99], [0.853, 6.316, 1.436], [10.323, 4.954, 3.428], [4.767, 2.56, 5.916], [8.873, 0.034, 0.053], [8.172, 4.598, 1.113], [2.036, 7.02, 7.948], [8.682, 8.852, 5.22], [1.805, 0.746, 1.705], [7.034, 1.913, 1.662], [9.064, 4.471, 6.34], [4.755, 0.881, 8.335], [2.228, 1.821, 9.467]]}}, "structure_relaxed_by_dft": {"cubic_cell_side_angstrom": 10.833, "positions_angstrom": {"Ca": [[3.604, 6.988, 10.619], [6.191, 9.471, 10.802], [1.233, 2.097, 4.272], [1.031, 9.431, 10.537], [6.021, 8.785, 3.919], [1.744, 4.949, 5.924], [0.574, 9.71, 6.864], [4.524, 8.455, 7.541], [4.89, 3.698, 0.278], [10.355, 2.222, 7.921], [6.797, 5.728, 4.572], [9.962, 6.717, 9.379], [9.517, 0.028, 3.091], [4.002, 4.173, 8.138], [7.314, 2.127, 9.317], [1.192, 8.013, 4.228], [9.001, 7.681, 1.815], [7.576, 1.178, 5.792], [10.67, 2.786, 0.546]], "N": [[1.92, 9.965, 2.048], [0.77, 4.9, 0.563], [8.968, 4.511, 4.59], [7.824, 5.672, 6.832], [5.117, 1.772, 4.515], [3.855, 10.726, 7.268], [8.357, 5.646, 10.597], [8.153, 3.158, 7.065], [7.302, 3.211, 0.643], [6.243, 4.418, 8.906], [8.406, 8.541, 6.956], [1.201, 3.159, 9.353], [9.459, 3.926, 2.223], [5.085, 6.244, 3.016], [3.88, 1.988, 9.328], [6.626, 7.307, 8.811], [5.62, 5.997, 0.246], [7.598, 0.422, 1.107], [3.096, 2.626, 6.353], [10.729, 6.481, 2.854]], "O": [[3.558, 8.36, 3.407], [4.099, 8.942, 0.75], [2.948, 1.654, 2.569], [2.657, 6.237, 4.445], [7.78, 10.119, 4.657], [1.186, 7.504, 6.642], [10.223, 9.254, 4.853], [7.471, 5.62, 2.247], [4.627, 10.498, 2.827], [1.644, 0.376, 5.628], [9.26, 0.181, 7.386], [0.314, 7.497, 0.441], [5.369, 1.924, 1.801], [7.555, 2.216, 3.214], [9.679, 1.878, 4.464], [6.031, 7.612, 6.086], [1.18, 5.898, 8.84], [0.415, 1.401, 2.247], [3.359, 6.241, 7.444], [5.923, 0.172, 9.163], [10.552, 4.432, 6.885], [3.2, 4.837, 10.121], [2.509, 8.232, 8.923], [9.87, 9.929, 0.923], [6.74, 8.076, 1.76], [8.154, 7.626, 4.277], [5.633, 1.856, 7.227], [5.584, 4.069, 6.177], [0.747, 4.191, 4.06], [8.218, 9.867, 9.662], [9.463, 1.313, 10.064], [10.392, 8.987, 8.756], [1.575, 0.917, 8.158], [2.493, 6.624, 1.832], [1.796, 0.997, 0.06]], "Si": [[8.899, 3.049, 3.642], [4.517, 1.298, 3.066], [7.211, 7.284, 7.211], [3.5, 9.45, 2.153], [2.645, 0.962, 6.759], [6.762, 5.874, 9.802], [6.135, 6.535, 1.735], [3.507, 6.679, 3.192], [8.983, 9.631, 8.207], [6.861, 4.275, 7.35], [1.587, 4.668, 9.976], [0.856, 6.314, 1.435], [10.315, 4.96, 3.424], [4.766, 2.549, 5.912], [8.86, 0.022, 0.054], [8.175, 4.584, 1.11], [2.032, 7.022, 7.942], [8.674, 8.842, 5.219], [1.793, 0.748, 1.722], [7.029, 1.9, 1.65], [9.053, 4.473, 6.335], [4.744, 0.87, 8.336], [2.217, 1.822, 9.462]]}}, "run_times": ["melt and quench on the learned potential PET-MAD-S 1.6 (with VASP's single points, to correct its pressure), 6 runs (96 to 103 atoms): 5,352 to 6,478 s each on 4 vCPUs (Intel Xeon).", "r²SCAN+rVV10 relaxation in VASP, 6 runs (96 to 103 atoms): 194 to 386 s each on 16 vCPUs (AMD EPYC, Intel Xeon).", "r²SCAN response to a field in VASP, 4 runs (96 to 97 atoms): 689 to 1,609 s each on 16 vCPUs (AMD EPYC, Intel Xeon).", "r²SCAN+rVV10 force constants in VASP, 4 runs (96 to 97 atoms): 455 to 822 s each on 16 vCPUs (AMD EPYC, Intel Xeon).", "r²SCAN+rVV10 elastic constants in VASP, 6 runs (96 to 103 atoms): 521 to 778 s each on 16 vCPUs (AMD EPYC, Intel Xeon).", "HSE06 levels in VASP, 4 runs (96 to 97 atoms): 130 to 193 s each on 16 vCPUs (AMD EPYC, Intel Xeon).", "r²SCAN optical spectrum in VASP, 4 runs (96 to 97 atoms): 415 to 726 s each on 16 vCPUs (AMD EPYC, Intel Xeon)."]}